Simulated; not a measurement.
{"formula": "Cs2LiRhCl6", "space_group": "P-3m1", "property": "spin–orbit splittings at the band edges", "method": {"name": "r²SCAN with spin–orbit coupling", "program": "dft", "known_error": "In our tests on 11 semiconductors with no atom heavier than tellurium, r²SCAN's split-off energies were typically 5% under the measured ones (in Carrier and Wei, arXiv:cond-mat/0403409), while its gaps are usually too narrow, and its spin splittings have had only one test against measurement (Sakano et al., arXiv:1205.3005)."}, "notes": ["The bands, and so the gap, were made self-consistent with spin–orbit coupling, with no atom moved.", "The crystal has an inversion, which with time reversal keeps every level twofold, so no band's spins are split.", "The remaining notes are on the crystal's structure and ground state.", "In our tests on compounds of Rh, Ir, Pd, Pt or Au with oxygen or a halogen, the gap in r²SCAN+rVV10 was typically 30 to 50% narrower than HSE06's, which may itself be too wide."], "values": {"r²SCAN_gap_without_the_coupling_eV": 2.08, "r²SCAN_gap_with_the_coupling_eV": 2.06, "valence_top_at": "M", "conduction_bottom_at": "L", "valence_spin_splitting_meV": 0, "valence_spin_splitting_coefficient_α_eV_Å": 0, "conduction_spin_splitting_meV": 0, "conduction_spin_splitting_coefficient_α_eV_Å": 0}, "structure": {"cell": {"a": 7.099, "c": 5.964}, "sites": [["Cs", "2d", "1/3", "2/3", 0.246], ["Li", "1a", 0, 0, 0], ["Rh", "1b", 0, 0, 0.5], ["Cl", "6i", 0.1561, 0.8439, 0.7301]], "relaxed_in": "r²SCAN+rVV10", "starting_structure": "a calculated one, made by putting other elements into a structure from the Materials Project or the Crystallography Open Database and relaxing it with the learned potential PET-OMat"}, "ground_state": {"method": "r²SCAN+rVV10", "program": "dft", "energy_above_hull_meV_per_atom": 0, "magnetic_order": "none"}, "notes_on_the_results": {"notes": ["Without the coupling, neither edge is a threefold level that lies clear of the other bands, so no split-off energy is given."]}, "run_times": {"this_property": ["r²SCAN single point, 2 runs (10 atoms): 8 s (48 k-points) and 10 s (189 k-points) on 4 vCPUs (Intel Xeon).", "r²SCAN single point with band energies, 2 runs (10 atoms, 48 k-points): 14 s (bands at 56 k-points) and 15 s (bands at 80 k-points) on 4 vCPUs (Intel Xeon).", "r²SCAN+SOC single point with band energies (10 atoms, 48 k-points, with a search for the band edges over many further k-points): 9 s on 16 vCPUs (Intel Xeon).", "Together these used 5.5 vCPU-minutes."]}}